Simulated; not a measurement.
{"formula": "TlAgMg2S4", "space_group": "I-42m", "property": "effective masses", "method": {"name": "r²SCAN without spin–orbit coupling or phonons, as the bare bands' conductivity masses, averaged over each edge's carriers at 300 K", "program": "The DFT code and BoltzTraP2 26.3.1", "known_error": "In our tests against HSE06 with spin–orbit coupling, r²SCAN's mean masses were 8% off for the electrons of 12 semiconductors and 13% off for the holes of nine, which were mostly too light."}, "notes": ["A carrier's mass is the harmonic mean over directions.", "The distance to the next band is the least at one k-point, among the states within 0.1 eV of the edge.", "Spin–orbit coupling splits a degenerate valence top, and can make the holes' density-of-states mass lighter.", "The remaining notes are on the crystal's structure and ground state.", "r²SCAN puts Cu's and Ag's filled d levels too high, so such a compound's gap is typically 0.6 to 1.1 eV too narrow, and can close."], "structure": {"cell": {"a": 5.834, "c": 11.333}, "sites": [["Tl", "2a", 0, 0, 0], ["Ag", "2b", 0, 0, 0.5], ["Mg", "4d", 0, 0.5, 0.25], ["S", "8i", 0.2507, 0.2507, 0.3674]], "relaxed_in": "r²SCAN", "starting_structure": "a calculated one from the Alexandria database"}, "values": {"electron_mass_mₑ": 0.26, "electron_masses_by_direction_mₑ": {"in the ab plane": 0.24, "along c": 0.3}, "electron_density_of_states_mass_mₑ": 0.24, "effective_density_of_conduction_states_at_300_K_per_cm3": 3e+18, "conduction_bottom_at": "Γ", "distance_to_the_next_conduction_band_eV": 2.37, "hole_mass_mₑ": 1.3, "hole_masses_by_direction_mₑ": {"in the ab plane": 1.1, "along c": 2.1}, "hole_density_of_states_mass_mₑ": 2.7, "effective_density_of_valence_states_at_300_K_per_cm3": 1.1e+20, "valence_top_at": "Γ", "distance_to_the_next_valence_band_eV": 0.0}, "ground_state": {"method": "r²SCAN", "program": "dft", "energy_above_hull_meV_per_atom": 30, "magnetic_order": "none"}, "notes_on_the_results": {"notes": ["Two bands meet at the valence top, to within 5 meV."]}, "run_times": {"this_property": ["r²SCAN single point with band energies, 2 runs (8 atoms, 75 k-points): 12 s (bands at 30 k-points) and 24 s (bands at 125 k-points) on 4 vCPUs (Intel Xeon).", "r²SCAN single point with band energies, 4 runs (8 atoms, 75 k-points): from 5 s (bands at 168 k-points) to 23 s (bands at 253 k-points) on 16 vCPUs, summing to 51 s.", "BoltzTraP2, band interpolation and Boltzmann transport (8 atoms, 4 bands, 552 irreducible k-points): 14 s on 4 vCPUs (Intel Xeon).", "Together these used 17 vCPU-minutes."]}}